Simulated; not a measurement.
{"formula": "Ni2HfAl", "space_group": "Fm-3m", "property": "relaxed structure and ground state", "method": {"name": "r²SCAN+D4", "program": "dft", "in_general": "The crystal is relaxed with density functional theory in a plane-wave PAW code, using r²SCAN+D4, with spin. That is r²SCAN, a meta-GGA functional, with the D4 correction for dispersion forces. DFT starts from a learned potential's guess (PET-MAD or PET-OMat) where that lies near the starting structure, and from the starting structure too where the guess goes far. A few collinear magnetic orders are tried wherever a moment survives, and the relaxation keeps the starting symmetry unless such an order lowers it. All this is at 0 K, for perfectly ordered crystals, without zero-point energy, spin–orbit coupling or a Hubbard U. D4 adds an attraction between pairs of atoms, whose strength goes by their elements, their numbers of neighbours and their estimated charges, and a term for triples. For many elements the pairs' strength can change abruptly with the number of neighbours, which put steps of up to 40 meV per atom in the energies of their measured crystals as we scaled the cells. Such steps turned up with Be, Na, Mg, K, Ca, Cr, Mn, Fe, Co, Ni, Rb, Sr, Tc, Ru, Pd, In, Sn, Cs, Ba, Eu, Re, Os, Tl and Pb, though seldom with some of them. Smaller ones, of up to about 7 meV per atom, also turned up with some of the other elements, most often Mo and W."}, "notes": ["The dispersion term of r²SCAN+D4 can change abruptly with an atom's number of neighbours. As we scaled measured crystals' cells, this put steps of up to 12 meV per atom in the energies of some with Ni. We didn't check this crystal or its elements' references for such a step. One could make its cell and energy wrong."], "values": {"volume_Å3_per_atom": 13.7, "density_g_per_cm3": 9.78, "formation_energy_eV_per_atom": -0.629, "band_gap_eV": 0.0, "magnetic_order": "none"}, "structure": {"cell": {"a": 6.03}, "sites": [["Ni", "8c", 0.25, 0.25, 0.25], ["Hf", "4a", 0, 0, 0], ["Al", "4b", 0.5, 0.5, 0.5]], "relaxed_in": "r²SCAN+D4", "starting_structure": "a calculated one from the Materials Project", "before_relaxation": {"space_group": "Fm-3m", "cell": {"a": 6.03}, "sites": [["Ni", "8c", 0.25, 0.25, 0.25], ["Hf", "4a", 0, 0, 0], ["Al", "4b", 0.5, 0.5, 0.5]]}}, "notes_on_the_results": {"notes": ["Relaxed Ni₂HfAl: space group Fm-3m, 4 atoms in the primitive cell, 13.70 Å³ per atom, 9.78 g/cm³", "Neighbours: Ni has 4 Al at 2.61 Å, 4 Hf at 2.61 Å and 6 Ni at 3.01 Å. Hf has 8 Ni at 2.61 Å and 6 Al at 3.01 Å. Al has 8 Ni at 2.61 Å and 6 Hf at 3.01 Å.", "Formation energy: −0.629 eV per atom, from ferromagnetic fcc Ni (space group Fm-3m), hcp Hf (space group P6_3/mmc) and fcc Al (space group Fm-3m).", "Magnetism: no moments. No lower state came from starting with parallel or opposed spins.", "Band gap (r²SCAN+D4): none, so it is a metal. The density of states at the Fermi level, averaged over about 0.1 eV, is 0.67 per eV per atom."]}, "run_times": {"this_calculation": ["r²SCAN+D4 single point, 15 runs: from 3 s (4 atoms, 8×8×8 k-mesh, light settings) to 8 s (8 atoms, 256 k-points, spin-polarised, light settings) on 4 vCPUs (AMD EPYC), summing to 80 s.", "r²SCAN+D4 relaxation, 2 runs (4 atoms): 4 s (9×9×9 k-mesh, 5 steps) and 10 s (16×16×16 k-mesh, 4 steps) on 4 vCPUs (AMD EPYC).", "r²SCAN+D4 single point with band energies (4 atoms, 9×9×9 k-mesh, bands at 145 k-points): 5 s on 4 vCPUs (AMD EPYC).", "Together these used 6.6 vCPU-minutes."]}}